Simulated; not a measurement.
{"formula": "ScPtZn3", "space_group": "P2_1/m", "property": "orbital make-up of the electronic states", "method": {"name": "r²SCAN, with Löwdin's projections of the states", "program": "our DFT code", "known_error": "In our tests on 61 crystals, our DFT code and VASP agreed within 0.05 eV on a centre and 1 point on a share nine times in ten, but another choice of orbitals often changes a share by 10 to 60% of itself, and typically moves a centre by 0.1 eV, or by 0.3 for an early metal's d and 0.7 for a metal's p."}, "notes": ["Our DFT code projects the states on free atoms' orbitals, made orthogonal by Löwdin's method, and our own script averages over energy, so counts and shares are approximate.", "A shell's centre is the mean energy of the middle 80% of its filled states, over all its element's atoms, and its marks are the means around their 10% and 90% points. Its count includes its share of the bonds, so a formally empty shell has one too.", "In our tests against measurement (in arXiv:1505.05245 and arXiv:2007.11150), r²SCAN put the d states of Zn and Cd 1.6 to 3.2 eV too high.", "Energies are from the Fermi level, and states are counted down to −12 eV, or −17 for Sc 3d and Zn 3d. A shell may have gaps between its marks, so its centre is a mean and needn't be a level. Weight in a distant band can pull a mark far out, and the centre too.", "Densities of states are of both spins, and are converged to about 5%, except beside narrow peaks and in dips. Those at the Fermi level are averaged over about 0.1 eV, so beside a steep edge they take in its tail.", "The d shell of Sc is wide enough to take in part of the neighbours' states, so its weight in the filled states and at the Fermi level can be too high.", "These states are calculated without spin–orbit coupling, which would split Pt 5d."], "caution": "Some of these results are doubtful; see the notes after them.", "values": {"filled_shells": {"Sc 3d": {"electrons_per_atom": 2.1, "centre_eV": -2.28, "lower_mark_eV": -6.1, "upper_mark_eV": -0.4}, "Pt 5d": {"electrons_per_atom": 9.2, "centre_eV": -3.69, "lower_mark_eV": -5.7, "upper_mark_eV": -2.4}, "Zn 3d": {"electrons_per_atom": 10.0, "centre_eV": -7.79, "lower_mark_eV": -8.4, "upper_mark_eV": -7.2}}, "states_at_the_fermi_level_per_eV_per_atom": 0.23, "mean_states_per_eV_per_atom_in_ranges_from_the_fermi_level": {"−1.5 to 0 eV": 0.36, "−0.3 to 0 eV": 0.26, "0 to 0.3 eV": 0.26, "0 to 1.5 eV": 0.54}, "shares_at_the_fermi_level_percent": {"Sc 3d": 43, "Pt 5d": 9, "Zn 3d": 1, "the rest": 46}, "states_at_the_fermi_level_per_eV_per_atom_of_its_element": {"Sc 3d": 0.48, "Pt 5d": 0.11, "Zn 3d": 0.005}}, "structure": {"cell": {"a": 5.205, "b": 5.116, "c": 5.958, "beta": 91.67}, "sites": [["Sc", "2e", 0.1432, 0.25, 0.1794], ["Pt", "2e", 0.9122, 0.25, 0.6365], ["Zn", "2e", 0.6242, 0.25, 0.9651], ["Zn", "4f", 0.3446, 0.0049, 0.6699]], "relaxed_in": "r²SCAN", "starting_structure": "a calculated one from the Alexandria database"}, "ground_state": {"method": "r²SCAN", "program": "our DFT code", "energy_above_hull_meV_per_atom": 36, "magnetic_order": "none"}, "notes_on_the_results": {"notes": ["Within 1.5 eV of the Fermi level the density of states, per eV and atom and averaged over about 0.1 eV, is highest (0.94) at +1.15 eV. Within 1.5 eV of the Fermi level it is lowest (0.23) at the Fermi level.", "The rest of the states lies in shells that aren't named, such as most elements' outer s, or in no orbital, as between the atoms. At the Fermi level it is so large that the named shells are a poor description. Most metals' empty p shells aren't projected on, so their neighbours' counts and shares take in part of that weight.", "The remaining notes are on the crystal's structure and ground state.", "Another structure of this formula, one from Alexandria in space group Pm-3m, lies 19 meV per atom below the crystal."]}, "run_times": {"this_property": ["Our DFT code, r²SCAN single point with density of states (10 atoms, 294 k-points, 1,859-point k-mesh for the density of states): 38 s on 16 vCPUs (Intel Xeon)."]}}